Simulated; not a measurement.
{"formula": "Mn4ZnGaC2", "space_group": "P-6m2", "property": "relaxed structure and formation energy", "method": {"name": "r²SCAN", "program": "dft", "known_error": "On magnetic metals in our tests, it missed measured formation enthalpies by 0.08 eV per atom and volumes by 2% on average. Its competing phases and elements may have used any of our builds. Put on one zero, their energies agreed within 0.13 meV per atom in nine of ten, but about one magnetic run in fifty ended in another state."}, "notes": ["A learned potential took the relaxation's first steps, and DFT finished it. No distortion of lower symmetry was looked for, except any that an order of spins or orbitals brings, so the crystal may be unstable against one.", "The hull is built from a list of measured and predicted phases of these elements, in the same method. Most of those were relaxed by a learned potential and then loosely by DFT, which in a few left the potential's cell as it was.", "In our tests the cohesive energies of 22 transition metals missed by 0.4 eV per atom on average, and a compound carries its elements' errors in proportion.", "The states at the Fermi level are averaged over about 0.1 eV.", "A label such as Mn1 counts that element's sites, in the structure's order.", "Our list of phases has no other structure of this formula, so none was compared.", "r²SCAN can give a metal moments that are too large, or that the real one lacks, and can choose the wrong order."], "structure": {"cell": {"a": 2.891, "c": 12.613}, "sites": [["Mn", "2g", 0, 0, 0.3366], ["Mn", "2h", "1/3", "2/3", 0.1675], ["Zn", "1a", 0, 0, 0], ["Ga", "1d", "1/3", "2/3", 0.5], ["C", "2i", "2/3", "1/3", 0.251]], "relaxed_in": "r²SCAN", "before_relaxation": {"source": "a calculated one from the Open Quantum Materials Database", "space_group": "P-6m2", "cell": {"a": 2.881, "c": 12.436}, "sites": [["Mn", "2g", 0, 0, 0.3355], ["Mn", "2h", "1/3", "2/3", 0.1681], ["Zn", "1a", 0, 0, 0], ["Ga", "1d", "1/3", "2/3", 0.5], ["C", "2i", "2/3", "1/3", 0.2499]]}}, "values": {"formation_energy_eV_per_atom": -0.131, "energy_above_hull_meV_per_atom": 15, "cohesive_energy_eV_per_atom": 4.19, "band_gap_eV": 0.0, "states_at_fermi_level_per_eV_per_atom": 0.28, "unenhanced_sommerfeld_coefficient_mJ_per_K2_per_mol_of_atoms": 0.65, "density_g_per_cm3": 6.89, "volume_Å3_per_atom": 11.41, "magnetic_order": "antiferromagnetic", "kind_of_order_is_decided_in_this_method": true, "net_moment_μB_per_formula_unit": 0.0, "dimensions_of_bonding": 3, "is_polar": false, "nearest_neighbours_Å": {"Mn–C": 1.97, "Mn–Ga": 2.65, "Mn–Zn": 2.69}, "neighbours": {"Mn1": "3 C at 1.99 Å, 3 Ga at 2.65 Å and 9 Mn (3 at 2.71 and 6 at 2.89 Å)", "Mn2": "3 C at 1.97 Å, 3 Zn at 2.69 Å and 9 Mn (3 at 2.71 and 6 at 2.89 Å)", "Zn": "6 Mn at 2.69 Å and 6 Zn at 2.89 Å [anticuboctahedron]", "Ga": "6 Mn at 2.65 Å and 6 Ga at 2.89 Å [anticuboctahedron]", "C": "6 Mn (3 at 1.97 and 3 at 1.99 Å) [CMn₆ octahedron, angles 86 to 94°]"}, "lowest_mixture_of_other_formulas": [{"formula": "Mn6ZnGaC2", "space_group": "Fm-3m", "share_of_atoms": 0.568, "formation_energy_eV_per_atom": -0.158, "structure_is_from": "our own calculations"}, {"formula": "Mn2GaC", "space_group": "P6_3/mmc", "share_of_atoms": 0.273, "formation_energy_eV_per_atom": -0.173, "structure_is_by_analogy": true}, {"formula": "MnZn3", "space_group": "Pm-3m", "share_of_atoms": 0.091, "formation_energy_eV_per_atom": -0.101, "structure_is_from": "the Materials Project"}, {"formula": "C", "share_of_atoms": 0.068}], "energy_above_that_mixture_meV_per_atom": 15}, "notes_on_the_results": {"notes": ["Through its 3 C, each Mn shares edges with 3 Mn, and corners with 9 Mn (Mn–C–Mn 93 to 179°). That count leaves out Zn and Ga.", "The formation energy is relative to antiferromagnetic δ-Mn (lower in r²SCAN than its usual form), hcp Zn, α-Ga and graphite.", "Its electrons could fill whole bands, but these overlap the next by at least 1.09 eV."]}, "run_times": {"relaxation_and_ground_state": ["The learned potential PET-OMat, first guess at the structure, which DFT may not use (8 atoms): 11 s on 4 vCPUs (AMD EPYC).", "r²SCAN single point, 19 runs: from 8 s (8 atoms, 432 k-points, light settings) to 32 s (8 atoms, 1,156 k-points, spin-polarised) on 4 vCPUs (AMD EPYC), summing to 5.8 min.", "r²SCAN single point, 10 runs (spin-polarised): from 10 s (16 atoms, 216 k-points, light settings) to 14 s (16 atoms, 288 k-points, light settings) on 16 vCPUs, summing to 2.0 min.", "r²SCAN relaxation, 6 runs (spin-polarised): from 12 s (8 atoms, 507 k-points, 6 steps) to 43 s (16 atoms, 240 k-points, 6 steps) on 16 vCPUs (AMD EPYC), summing to 2.3 min.", "r²SCAN single point with band energies (8 atoms, 1,156 k-points, bands at 338 k-points, spin-polarised): 19 s on 16 vCPUs (AMD EPYC).", "Together these used 97 vCPU-minutes."]}}